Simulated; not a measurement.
{"formula": "SrCuPS4", "space_group": "I-4", "property": "surface energy and band edges", "of": {"face": "(1 1 0)", "termination": "half a plane of SrCu, with S at 0.51 Å beneath it as cut"}, "method": {"name": "r²SCAN+rVV10 on a slab", "program": "dft"}, "notes": ["The cut leaves half of one plane on each side, and a face that ends in a whole plane can have very different values.", "The cut breaks 11.1 Sr–S (2.94 to 3.49 Å) and 5.5 Cu–S (2.26 Å) bonds per nm², for the two new faces together.", "The slab is bare and stoichiometric. A learned potential (PET-OMat) chose its cut and starting positions, from which r²SCAN+rVV10 relaxed it, with its middle held.", "The remaining notes are on the crystal's structure and ground state.", "r²SCAN+rVV10 puts Cu's and Ag's filled d levels too high, so such a compound's gap is typically 0.6 to 1.1 eV too narrow, and can close."], "caution": "Some of these results are doubtful; see the notes after them.", "structure": {"cell": {"a": 6.572, "c": 7.772}, "sites": [["Sr", "2a", 0, 0, 0], ["Cu", "2b", 0, 0, 0.5], ["P", "2c", 0, 0.5, 0.25], ["S", "8g", 0.1543, 0.2632, 0.3672]], "relaxed_in": "r²SCAN+rVV10", "starting_structure": "a calculated one from the Alexandria database", "slab": {"atoms": 42, "thickness_A": 13.9, "surface_cell": {"a": 7.77, "b": 9.29, "gamma": 90.0}}}, "values": {"surface_energy_J_per_m2": null, "ionisation_energy_eV": null, "electron_affinity_eV": null}, "ground_state": {"method": "r²SCAN+rVV10", "program": "dft", "energy_above_hull_meV_per_atom": 114, "magnetic_order": "none"}, "notes_on_the_results": {"notes": ["More than 3.5 Å below the face, neighbouring atoms move 0.5 Å against each other as the slab relaxes, so it may no longer be a piece of this crystal. So its figures are unreliable, and none is given as a value."], "on_the_method": {"known_error": "None applies, since it gives no value."}}, "run_times": {"this_property": ["The learned potential PET-OMat, first guess at the structure, which DFT may not use (7 atoms): 10 s on 4 vCPUs (Intel Xeon).", "The learned potential PET-OMat, screening and relaxations of candidate slabs, 4 runs (at most 128 atoms): from 73 s (1 face) to 7.3 min (13 faces) on 16 vCPUs, summing to 12 min.", "r²SCAN+rVV10 single point, 9 runs: from 10 s (28 atoms, 4 k-points, cell with vacuum) to 61 s (28 atoms, 81 k-points, cell with vacuum) on 16 vCPUs, summing to 4.3 min.", "r²SCAN+rVV10 single point, 4 runs: from 17 s (7 atoms, 96 k-points) to 31 s (14 atoms, 54 k-points) on 4 vCPUs (Intel Xeon), summing to 99 s.", "r²SCAN+rVV10 relaxation in a fixed cell, 3 runs (6 k-points, cell with vacuum): from 28 s (28 atoms, 7 steps) to 62 s (42 atoms, 9 steps) on 16 vCPUs, summing to 2.4 min.", "r²SCAN+rVV10 single point with band energies (42 atoms, 12 k-points, bands at 17 k-points, cell with vacuum): 45 s on 16 vCPUs (AMD EPYC).", "r²SCAN+rVV10 single point with band energies (7 atoms, 4×4×4 k-mesh, bands at 1 k-point): 13 s on 4 vCPUs (Intel Xeon).", "HSE06 single point with band energies (7 atoms, 4×4×4 k-mesh, bands at 2 k-points): 22 s on 16 vCPUs (Intel Xeon).", "HSE06 single point (28 atoms, 4 k-points, cell with vacuum): 24 s on 16 vCPUs (AMD EPYC).", "Together these used 5.5 vCPU-hours.", "These runs were for 4 cuts of its faces together."]}}